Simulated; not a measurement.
{"formula": "RbAgMoCl6", "space_group": "P312", "property": "band gap", "method": {"name": "HSE06, without phonons or spin–orbit coupling", "program": "dft", "known_error": "In our one test on a magnet of a 4d or 5d metal HSE06's gap was about 2 eV wider than the measured one, and in 44 magnetic insulators of 3d metals it missed by 0.7 eV on average."}, "notes": ["The least direct gap is taken within one spin.", "An atomic sphere holds only a third to three quarters of a 4d or 5d ion's spin.", "The remaining notes are on the crystal's structure and ground state.", "r²SCAN+U+rVV10 can choose the wrong magnetic order, or give one to a crystal that really has none."], "caution": "The crystal's structure or ground state is in some doubt; see the notes after the results.", "values": {"band_gap_eV": 1.14, "gap_type": "indirect", "valence_top_at": "K", "conduction_bottom_at": "Γ", "least_direct_gap_eV": 1.31, "least_direct_gap_at": "Γ", "sizes_of_the_largest_moments_within_atomic_spheres_μB": {"Mo": 1.41}}, "structure": {"cell": {"a": 6.717, "c": 6.957}, "sites": [["Rb", "1a", 0, 0, 0], ["Ag", "1d", "1/3", "2/3", 0.5], ["Mo", "1f", "2/3", "1/3", 0.5], ["Cl", "6l", 0.3818, 0.0353, 0.7007]], "relaxed_in": "r²SCAN+U+rVV10 (U = 2.7 eV on Mo)", "starting_structure": "a calculated one from the Alexandria database"}, "ground_state": {"method": "r²SCAN+U+rVV10", "program": "dft", "energy_above_hull_meV_per_atom": 78, "band_gap_eV": 0.2, "magnetic_order": "ferromagnetic", "kind_of_order_is_decided_in_this_method": false}, "notes_on_the_results": {"notes": ["Both edges belong to the majority spin.", "The remaining notes are on the crystal's structure and ground state.", "The magnetic order is undecided, since the lowest states are too close to rank with confidence.", "The gap depends on the order: in r²SCAN+U+rVV10 and on the same k-points, another state, with opposed spins and no net moment, has a gap that is 0.06 eV wider.", "The gap in r²SCAN+U+rVV10 may be too narrow, but a U on Mo or W can also open a gap in a crystal that is really a metal."]}, "run_times": {"this_property": ["HSE06 single point with band energies, 2 runs (9 atoms, 3×3×3 k-mesh, spin-polarised): 30 s (bands at 6 k-points) and 36 s (bands at 3 k-points) on 16 vCPUs."]}}